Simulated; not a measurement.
{"formula": "KNa2Tl3F6", "space_group": "C2/m", "property": "electric field gradients and quadrupole couplings", "method": {"name": "r²SCAN", "program": "dft", "known_error": "In our tests on 74 crystals, 83 quadrupole couplings of various elements lay typically 10% from the measured ones, and within 25% four times in five, though small ones can be far off."}, "notes": ["The gradients are for atoms at rest. Vzz is the tensor's principal value of largest size. A coupling is the size of eQVzz/h, for the isotope's tabulated quadrupole moment Q (Stone, IAEA, INDC(NDS)-0833, 2021). A site's number counts its element's sites in the structure's order.", "Spin–orbit coupling is left out, which can move the gradients at and beside Tl. In our tests it moved some heavy elements' by next to nothing, and Bi's in Bi₂Se₃ by over half.", "We haven't compared a gradient at Tl1 and Tl2 with measurement, so the known error doesn't cover it.", "The remaining notes are on the crystal's structure and ground state.", "Without spin–orbit coupling, the gap in r²SCAN of a halide of Tl or Pb is typically about 10% too narrow.", "With spin–orbit coupling a gap in r²SCAN is usually too narrow, so it needn't be nearer the real one than the gap without."], "caution": "Some of these results are doubtful; see the notes after them.", "values": {"sites": {"K": {"Vzz_1e21_V_per_m2": 3.22, "asymmetry": 0.64, "isotope": "39K", "quadrupole_coupling_size_MHz": 4.7, "highest_NQR_line_MHz": 2.51}, "Na": {"Vzz_1e21_V_per_m2": -0.86, "asymmetry": 0.87, "Vzz_axis": "towards a neighbouring F", "isotope": "23Na", "quadrupole_coupling_size_MHz": 2.16, "highest_NQR_line_MHz": 1.21}, "Tl1": {"Vzz_1e21_V_per_m2": 12.7, "asymmetry": 0.51}, "Tl2": {"Vzz_1e21_V_per_m2": -13.5, "asymmetry": 0.18}, "F1": {"Vzz_1e21_V_per_m2": 2.14, "asymmetry": 0.08}, "F2": {"Vzz_1e21_V_per_m2": -1.29, "asymmetry": 0.4}, "F3": {"Vzz_1e21_V_per_m2": 0.59, "asymmetry": 0.03}}}, "structure": {"cell": {"a": 16.516, "b": 3.59, "c": 7.502, "beta": 105.69}, "sites": [["K", "2a", 0, 0, 0], ["Na", "4i", 0.3285, 0, 0.6602], ["Tl", "2c", 0, 0, 0.5], ["Tl", "4i", 0.3293, 0, 0.1879], ["F", "4i", 0.1773, 0, 0.1342], ["F", "4i", 0.1831, 0, 0.5653], ["F", "4i", 0.4698, 0, 0.7407]], "relaxed_in": "r²SCAN", "starting_structure": "a calculated one from the Alexandria database"}, "ground_state": {"method": "r²SCAN", "program": "dft", "energy_above_hull_meV_per_atom": 55, "magnetic_order": "none"}, "notes_on_the_results": {"notes": ["Where the asymmetry is near 1, Vzz's sign and axis say little."]}, "run_times": {"this_property": ["r²SCAN single point with electric field gradients (12 atoms, 192 k-points): 32 s on 4 vCPUs (Intel Xeon)."]}}